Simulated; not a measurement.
{"film": "amorphous InGaZnO₄ of low density (5.24 g/cm³)", "defect": "one H in an oxygen vacancy", "method": "Plane-wave PAW DFT in VASP 6.6.1, with the potentials In_d, Ga_d_GW, Zn, O and H, at 450 eV, in a periodic amorphous cell of about 72 metal atoms, made self-consistent at the one k-point (¼, ¼, ¼). Each run begins with a rough one in PBEsol, which in a charged cell gives a BRMIX warning, as it starts from neutral atoms. Every run is a single point at a structure that r²SCAN relaxed in our DFT code, in a cell that a learned potential had quenched. A defect's structure is a minimum from a search about one site. It needn't be the lowest there, nor its charge the stable one. The cell has one defect for about 100 O, and a uniform background cancels any charge. Its O are matched to the perfect film's by the least movement, which also names any vacant site, and a distance from the defect is from the nearest of that site and its H. r²SCAN and LAK are meta-GGAs, and HSE06 is a screened hybrid. A quadrupole coupling, as NMR sees it, is C_Q = eQV_zz/h, where V_zz is the largest principal value in size of the electric field gradient at the nucleus, with the atoms at rest and no spin. η is that tensor's asymmetry, from 0 to 1, and near 1 the sign of C_Q means little. Q is 2.85783 for ²H, −25.58 for ¹⁷O, 772 for ¹¹⁵In, 107 for ⁷¹Ga and 122 for ⁶⁷Zn, in mb (Pyykkö, Mol. Phys. 116, 1328, 2018), the last good to 8%. The cores are frozen, so their polarisation is left out. The atoms described are any H, any hydroxyl's O, the nearest metal to any H on metal and, where electrons are trapped, the nearby metal or pair of metals whose spheres gain most s electrons in r²SCAN. Beside an H, those must also match the metals that hold the electrons in our DFT code. If that leaves no O or no metal, the most changed one is added, which is that within 4 Å whose 1s level the defect moves most, up or down. In, Ga and Zn count as bonded to O within 2.65, 2.35 and 2.5 Å, and to H within 2.45, 2.2 and 2.25, and H to O within 1.3.", "film's_making": "The film is modelled by 8 cubic, periodic and stoichiometric cells of 168 atoms, with no surface and no hydrogen of their own. A learned potential cooled each from a melt, at 10 K/ps from 1,900 to 700 K, in a swollen box that it then released, which left it less dense, with wider voids. r²SCAN relaxed the cells to zero pressure, though a cube keeps a shear stress of about 1 GPa, and aged them: it put a vacancy (neutral, and +2) or a proton at each O, or a hydride beside each metal atom, relaxed, undid that and relaxed again, and kept any form that was over 0.04 eV lower with no O–O or metal–metal bond. A wider search can still find lower ones. A sputtered or ALD film isn't made so, and its structure may differ.", "known_errors": "Against PySCF's r²SCAN with all electrons in 11 small molecules, the gradients at In, Ga and Zn were on average 10 to 12% too small with the usual potentials, and 2 to 4% with semicore ones, which free the next s and p shells. With either they were about 4% too small at O, and 3% too large at H. In four cells of amorphous InGaZnO₄, semicore potentials raised In's by 10%, Ga's by 9% and Zn's by 4%. No value here is corrected for that. In five defects' cells with the usual potentials, a cutoff of 600 eV or four k-points moved an element's in r²SCAN by under 1% on average. No larger cell was tried, and no second code has repeated a film.", "lab_check": "Against seven measured couplings of Zn, Ga and O in crystalline oxides and hydroxides, r²SCAN's median miss was 20%, which misses our bar of 15%, LAK's 20% and HSE06's 18%. r²SCAN's were 20 to 26% too small at three Ga, 43% at the one Zn, and up to 17% too large at three O. With semicore potentials, which we tried afterwards, its median miss was 18%. We found none at In or H, or in a film.", "series": "Quadrupole couplings: single H atoms in oxygen vacancies in amorphous InGaZnO₄ of low density (5.24 g/cm³)", "cell": {"name": "cell 2, site 117, from a later search", "atoms_with_no_defect": "In24 Ga24 Zn24 O96", "side_Å": 13.11, "film's_density_g/cm³": 5.24}, "charge": "−1", "hydrogen_is": "H on metal", "metals_about_the_vacant_site_in_the_perfect_film": "In2Zn2", "atoms_within_4_Å_of_the_defect_or_described_below,_by_their_numbers_in_this_cell,_xyz_in_Å": "the vacant site: -0.50 1.95 1.67; H 167: 0.00 0.00 0.00; In 7: -0.27 3.26 2.59; Zn 54: -1.37 0.87 -0.15; Zn 65: 1.26 1.04 0.69; In 4: -0.85 0.48 2.95; O 104: -2.14 -0.25 1.37; O 154: 2.43 -0.14 -0.83; O 156: 1.41 0.24 2.43; O 74: 1.23 2.26 -0.85; In 21: -1.31 -2.21 0.98; O 128: -1.58 2.70 -0.88; O 95: 0.68 -2.82 0.62; O 123: -2.65 0.41 -1.50; O 106: -1.57 4.83 1.93; Ga 46: 2.10 1.11 -2.15; O 116: 1.48 4.43 2.22; O 72: -2.50 3.20 3.96; In 12: 1.66 -1.83 2.35; Ga 27: 0.00 3.61 -1.28; O 147: 0.01 0.80 4.84; O 135: -0.47 -1.73 2.98; O 76: -2.29 -2.55 -0.84; Zn 69: 2.79 -1.97 -0.97; O 143: 0.28 3.94 4.54; O 85: -2.61 0.10 4.20; O 134: 3.26 2.01 0.94; Ga 47: 1.80 0.69 4.47; Ga 40: -3.12 4.59 2.93; Zn 53: 3.88 0.10 0.59", "about_this_form": ["Its H is bonded as at charge +1, and metals nearby trap the two further electrons. Except in Ga-rich films with no In, such forms nearly always lie over their site's form at +1 in HSE06, even with the Fermi level at the conduction edge."], "nuclei": [{"nucleus": "²H of atom 167", "is": "an H on metal", "neighbours_(and_how_many_O_each_metal_has)": "Zn at 1.62 Å (3 O), Zn at 1.77 Å (4 O); nearest O at 2.56 and 2.58 Å", "C_Q_MHz": {"r²SCAN": 0.047, "LAK": 0.049, "HSE06": 0.048}, "η": {"r²SCAN": 0.64, "LAK": 0.64, "HSE06": 0.68}}, {"nucleus": "¹⁷O of atom 72", "is": "the most changed O within 4 Å", "neighbours_(and_how_many_O_each_metal_has)": "Ga at 1.84 Å (4 O), Zn at 1.99 Å (4 O), In at 2.11 Å (5 O), In at 2.61 Å (4 O)", "from_the_defect_Å": 3.28, "in_the_perfect_film": "Ga at 1.88 Å (4 O), Zn at 2.06 Å (4 O), In at 2.15 Å (5 O), In at 2.29 Å (5 O)", "moved_from_there_Å": 0.18, "in_the_perfect_film_in_r²SCAN": {"C_Q_MHz": -2.8, "η": 0.93}, "C_Q_MHz": {"r²SCAN": -3.2, "LAK": -3.08, "HSE06": -3.33}, "η": {"r²SCAN": 0.63, "LAK": 0.63, "HSE06": 0.65}}, {"nucleus": "⁶⁷Zn of atom 54", "is": "the nearest metal to an H on metal", "neighbours": "O at 1.91, 1.98 and 2.05 Å; H at 1.62 Å; nearest metal Zn at 2.76 Å", "from_the_defect_Å": 1.62, "in_the_perfect_film": "O at 1.94, 1.99, 1.99 and 2.02 Å; nearest metal Ga at 2.80 Å", "moved_from_there_Å": 0.66, "in_the_perfect_film_in_r²SCAN": {"C_Q_MHz": 53.7, "η": 0.12}, "C_Q_MHz": {"r²SCAN": 23.8, "LAK": 24.0, "HSE06": 24.5}, "η": {"r²SCAN": 0.86, "LAK": 0.87, "HSE06": 0.9}}, {"nucleus": "¹¹⁵In of atom 7", "is": "a metal with a share of the trapped electrons", "neighbours": "O at 2.14, 2.14, 2.14 and 2.61 Å; nearest metal In at 2.86 Å", "from_the_defect_Å": 1.62, "in_the_perfect_film": "O at 2.05, 2.06, 2.06, 2.09 and 2.29 Å; nearest metal Zn at 2.96 Å", "moved_from_there_Å": 0.45, "s_electrons_gained_in_r²SCAN": 0.16, "in_the_perfect_film_in_r²SCAN": {"C_Q_MHz": -189, "η": 0.38}, "C_Q_MHz": {"r²SCAN": -337, "LAK": -350, "HSE06": -360}, "η": {"r²SCAN": 0.39, "LAK": 0.36, "HSE06": 0.38}}, {"nucleus": "¹¹⁵In of atom 4", "is": "a metal with a share of the trapped electrons", "neighbours": "O at 2.10, 2.17, 2.20, 2.24 and 2.32 Å; nearest metal In at 2.86 Å", "from_the_defect_Å": 1.98, "in_the_perfect_film": "O at 2.08, 2.15, 2.15, 2.16, 2.16 and 2.28 Å; nearest metal Zn at 3.03 Å", "moved_from_there_Å": 0.23, "s_electrons_gained_in_r²SCAN": 0.05, "in_the_perfect_film_in_r²SCAN": {"C_Q_MHz": -158, "η": 0.85}, "C_Q_MHz": {"r²SCAN": 178, "LAK": 181, "HSE06": 191}, "η": {"r²SCAN": 0.77, "LAK": 0.65, "HSE06": 0.7}}], "other_atoms_within_4_Å": {"columns": "the atom (and its neighbours), its distance from the defect in Å, C_Q in MHz in the perfect film in r²SCAN, the same here in r²SCAN, LAK and HSE06, and η here in r²SCAN", "rows": ["Zn 65 (4 O and 1 H, was 4 O) 1.77 38.3 31.1 31.6 31.6 0.87", "O 104 (In3Zn) 2.56 1.80 2.05 1.85 2.10 0.81", "O 154 (GaZn3, was GaZn2) 2.57 3.85 3.89 3.69 4.00 0.54", "O 156 (In2GaZn) 2.67 2.53 2.94 2.78 2.99 0.30", "O 74 (Ga3Zn, was Ga2Zn) 2.71 4.56 3.43 3.31 3.48 0.79", "In 21 (5 O) 2.75 242 247 245 261 0.22", "O 128 (Ga2Zn) 2.86 4.02 4.52 4.19 4.68 0.72", "O 95 (In2Ga) 2.96 5.02 4.86 4.48 5.07 0.63", "O 123 (InGaZn) 3.07 -4.50 -4.64 -4.28 -4.89 0.70", "O 106 (InGa2) 3.08 4.87 4.95 4.52 5.22 0.35", "Ga 46 (4 O) 3.20 -17.5 25.6 25.5 26.5 0.59", "O 116 (InGaZn) 3.22 4.40 4.93 4.54 5.09 0.60", "In 12 (6 O, was 5 O) 3.41 241 -246 -245 -260 0.94", "Ga 27 (4 O) 3.41 25.4 23.6 23.8 24.2 0.12", "O 147 (InGaZn) 3.42 -2.91 -3.53 -3.36 -3.69 0.79", "O 135 (In4) 3.48 -2.27 -2.54 -2.39 -2.67 0.53", "O 76 (In2Zn) 3.53 5.29 5.27 4.89 5.46 0.59", "Zn 69 (4 O) 3.55 -38.7 -37.6 -37.8 -39.5 0.33", "O 143 (In2Zn) 3.59 4.99 4.73 4.25 5.01 0.56", "O 85 (In2Zn2) 3.78 2.16 1.78 1.62 1.91 0.72", "O 134 (Ga2Zn2) 3.84 -3.02 3.74 3.53 3.88 0.72", "Ga 47 (5 O) 3.85 -17.3 -16.8 -16.9 -17.5 0.63", "Ga 40 (4 O) 3.93 18.2 12.4 12.5 12.9 0.83", "Zn 53 (5 O) 3.93 12.2 13.4 13.7 13.7 0.71"]}, "run_times": ["r²SCAN ground state, with core levels and field gradients, in VASP, 2 runs (168 atoms): 1,088 to 1,291 s each on 16 vCPUs (AMD EPYC).", "LAK ground state, with core levels and field gradients, in VASP (168 atoms): 986 s on 16 vCPUs (AMD EPYC).", "HSE06 ground state, with core levels and field gradients, in VASP (168 atoms): 3,604 s on 16 vCPUs (AMD EPYC)."]}